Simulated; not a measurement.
{"formula": "Rb2TlBiBr6", "space_group": "P2_1/c", "property": "orbital make-up of the electronic states", "method": {"name": "r²SCAN+rVV10, with Löwdin's projections of the states", "program": "our DFT code", "known_error": "In our tests on 61 crystals, our DFT code and VASP agreed within 0.05 eV on a centre and 1 point on a share nine times in ten, but another choice of orbitals often changes a share by 10 to 60% of itself, and typically moves a centre by 0.1 eV, or by 0.3 for an early metal's d and 0.7 for a metal's p."}, "notes": ["Our DFT code projects the states on free atoms' orbitals, made orthogonal by Löwdin's method, and our own script averages over energy, so counts and shares are approximate.", "A shell's centre is the mean energy of the middle 80% of its filled states, over all its element's atoms, and its marks are the means around their 10% and 90% points. Its count includes its share of the bonds, so a formally empty shell has one too.", "Energies are from the valence-band top, and states are counted down to −17 eV. A shell may have gaps between its marks, so its centre is a mean and needn't be a level. Weight in a distant band can pull a mark far out, and the centre too.", "The shares of the highest filled and the lowest empty state are means over any states that are degenerate with them. Those within 0.3 eV can differ, since a flatter band nearby can outweigh that state.", "The rest of the states lies in shells that aren't named, such as most elements' outer s, or in no orbital, as between the atoms. Most metals' empty p shells aren't projected on, so their neighbours' counts and shares take in part of that weight.", "These states are calculated without spin–orbit coupling, which would split Bi 6p, Br 4p, Rb 4p and Tl 6p.", "The remaining notes are on the crystal's structure and ground state.", "Without spin–orbit coupling, the gap in r²SCAN+rVV10 of a compound of Pb, Bi or Po can be far wider than the real one, as it is in PbTe and Bi₂Te₃.", "With spin–orbit coupling a gap in r²SCAN+rVV10 is usually too narrow, so it needn't be nearer the real one than the gap without."], "structure": {"cell": {"a": 7.603, "b": 8.627, "c": 13.452, "beta": 122.35}, "sites": [["Rb", "4e", 0.2058, 0.0969, 0.751], ["Tl", "2a", 0, 0, 0], ["Bi", "2d", 0.5, 0, 0.5], ["Br", "4e", 0.1343, 0.168, 0.4479], ["Br", "4e", 0.283, 0.7091, 0.4392], ["Br", "4e", 0.3879, 0.0395, 0.2624]], "relaxed_in": "r²SCAN+rVV10", "starting_structure": "a calculated one from the Alexandria database"}, "values": {"filled_shells": {"Rb 4p": {"electrons_per_atom": 6.0, "centre_eV": -10.09, "lower_mark_eV": -10.1, "upper_mark_eV": -10.0}, "Tl 6s": {"electrons_per_atom": 1.9, "centre_eV": -3.91, "lower_mark_eV": -5.2, "upper_mark_eV": -0.7}, "Tl 6p": {"electrons_per_atom": 0.9, "centre_eV": null, "lower_mark_eV": null, "upper_mark_eV": -1.8}, "Bi 6s": {"electrons_per_atom": 2.0, "centre_eV": -10.03, "lower_mark_eV": -13.3, "upper_mark_eV": -3.5}, "Bi 6p": {"electrons_per_atom": 2.0, "centre_eV": null, "lower_mark_eV": null, "upper_mark_eV": -3.2}, "Br 4p": {"electrons_per_atom": 5.5, "centre_eV": -2.06, "lower_mark_eV": -3.7, "upper_mark_eV": -1.3}}, "shares_within_0.3_eV_of_the_valence_band_top_percent": {"Br 4p": 67, "Tl 6s": 22, "Bi 6s": 7, "Bi 6p": 1, "Tl 6p": 1, "the rest": 1}, "shares_within_0.3_eV_of_the_conduction_band_bottom_percent": {"Bi 6p": 47, "Tl 6p": 26, "Br 4p": 15, "the rest": 12}, "shares_of_the_highest_filled_state_percent": {"Br 4p": 68, "Tl 6s": 22, "Bi 6s": 8, "the rest": 1}, "shares_of_the_lowest_empty_state_percent": {"Bi 6p": 47, "Tl 6p": 32, "Br 4p": 12, "the rest": 10}}, "ground_state": {"method": "r²SCAN+rVV10", "program": "our DFT code", "energy_above_hull_meV_per_atom": 18, "magnetic_order": "none"}, "notes_on_the_results": {"notes": ["Part of Tl 6p lies far down, among the s bands, which pull its lower mark down to −14.5 eV, and can pull its centre too, which comes out at −4.86 eV, so neither is given as a value.", "Part of Bi 6p lies far down, among the s bands, which pull its lower mark down to −13.1 eV, and can pull its centre too, which comes out at −4.54 eV, so neither is given as a value.", "The highest energy at which Rb 4p holds most of the states is −9.93 eV, and the next band begins 4.65 eV above that."]}, "run_times": {"this_property": ["Our DFT code, r²SCAN+rVV10 single point with density of states (20 atoms, 36 k-points, 280-point k-mesh for the density of states): 2.5 min on 16 vCPUs (Intel Xeon)."]}}